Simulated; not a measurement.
{"formula": "Na2V(CO3)(SO4)", "space_group": "P2_1/m", "property": "magnetic ordering temperature, exchange couplings and magnons", "method": {"name": "r²SCAN+U (U = 1 eV on V) fit to collinear orders' energies, with a classical Monte Carlo", "program": "The DFT code and UppASD 6.0.2", "known_error": "On oxides and fluorides with a U it was mostly too low, and came within a quarter of the measured ordering temperature for 7 of 9 in our first test but only 1 of 11 in a second, where it gave 0.1 to 2 times the measured one, and it was far too high for a ferromagnetic iodide."}, "notes": ["These values belong to the calculated collinear order, which may well not be the real one, and another order would have others.", "The couplings are from the energies of collinear orders, with the relaxed crystal held. 16 runs were made, in cells of up to 48 atoms. The k-meshes have 16 to 36 points.", "The model leaves out anisotropy, which can hold a collinear order against a small gain.", "The Curie–Weiss temperature is much rougher than an ordering temperature, and can have the wrong sign where couplings compete.", "A coupling's neighbours are the number of such pairs that an atom of its first site has, on average.", "With the same couplings, quantum spins S would have mean-field and Curie–Weiss temperatures (S + 1)/S times as large as these classical ones.", "With a U the couplings and magnons may still be too strong. Classical spins order too low, which can hide that in the temperature.", "The remaining notes are on the crystal's structure and ground state.", "In our tests on oxides, the gap in r²SCAN with a U missed measured ones by 0.5 eV on average, and was about as often too wide as too narrow.", "r²SCAN+U can choose the wrong magnetic order, or give one to a crystal that really has none."], "caution": "Some of these results are doubtful; see the notes after them.", "structure": {"cell": {"a": 5.226, "b": 6.667, "c": 8.98, "beta": 91.14}, "sites": [["Na", "4f", 0.2316, 0.0024, 0.2872], ["V", "2e", 0.7815, 0.25, 0.1429], ["C", "2e", 0.7181, 0.25, 0.4183], ["S", "2e", 0.2806, 0.25, 0.9171], ["O", "2e", 0.1754, 0.25, 0.0697], ["O", "2e", 0.5278, 0.25, 0.3216], ["O", "2e", 0.5658, 0.25, 0.929], ["O", "2e", 0.6862, 0.25, 0.556], ["O", "2e", 0.9431, 0.25, 0.3582], ["O", "4f", 0.1901, 0.0711, 0.835]], "relaxed_in": "r²SCAN+U (U = 1 eV on V)", "starting_structure": "a calculated one from the Materials Project"}, "values": {"neel_temperature_K": null, "mean_field_temperature_K": null, "curie_weiss_temperature_K": -7.2, "model_keeps_the_order": false, "magnon_bandwidth_meV": null, "mean_spins_with_what_they_induce_μB": {"V": 3.0}, "chief_couplings": [{"pair": "V–V", "distance_Å": 4.81, "neighbours": 2, "spins": "half opposed", "J_meV": -0.17}, {"pair": "V–V", "distance_Å": 5.1, "neighbours": 2, "spins": "half opposed", "J_meV": 0.01}, {"pair": "V–V", "distance_Å": 5.23, "neighbours": 2, "spins": "opposed", "J_meV": -0.48}, {"pair": "V–V", "distance_Å": 6.67, "neighbours": 2, "spins": "opposed", "J_meV": -0.28}, {"pair": "V–V", "distance_Å": 7.54, "neighbours": 2, "spins": "half opposed", "J_meV": 0.0}, {"pair": "V–V", "distance_Å": 7.85, "neighbours": 2, "spins": "half opposed", "J_meV": 0.0}]}, "ground_state": {"method": "r²SCAN+U", "program": "dft", "energy_above_hull_meV_per_atom": 95, "magnetic_order": "antiferromagnetic"}, "notes_on_the_results": {"notes": ["They are fitted to E = −Σ J e·e over pairs of unit vectors, so a positive J favours parallel spins. There are 7 couplings, out to 8.5 Å, which take in those of longer bonds. Of the couplings, 1 is too small to tell from none, and taken as none. The fit misses the energies by 0.00 meV per spin, where those energies span 1.7 meV per spin.", "All of one atom's couplings add up to: V +1.53 meV. In such a sum each counts as positive where it favours this order. In the model, parallel spins lie 1.7 meV per spin above this order, with the structure held.", "Cooled in UppASD, the model ends in a spiral or canted state, 0.01 meV per spin below this order. That gain is 1.9% of the cooled state's energy. In that state the V–V pairs at 4.81 Å that are parallel in this order have a mean cosine of −0.17, and the V–V pairs at 4.81 Å that are opposed in this order have a mean cosine of −0.17.", "In a classical Monte Carlo (UppASD) the cooled state orders at 2.5 K, against 6.0 K in mean field. Since that state isn't the collinear order that was calculated, neither of its temperatures is given as a value. In one direction its order has next to no stiffness, since its layers or chains are hardly coupled or since couplings cancel, and a lone layer or chain of such spins never quite orders. So the Monte Carlo's figure is only an estimate: the temperature at which the order spreads across the finite sample that was simulated, or across one of its layers. Whether and where the real crystal orders would depend on its anisotropy and on quantum fluctuations, which are left out."]}, "run_times": {"this_property": ["r²SCAN+U single point, 16 runs (spin-polarised): from 7 s to 24 s (both of those: 48 atoms, 16 k-points) on 16 vCPUs, summing to 3.9 min.", "UppASD, classical Heisenberg Monte Carlo temperature scan with the model's ground state (4 spins and 24 couplings per cell, supercells of some thousands of spins): 98 s on 16 vCPUs (AMD EPYC).", "Together these used 89 vCPU-minutes."]}}